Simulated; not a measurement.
{"property": "migration barrier of a dopant or an impurity", "host": "ZrO2", "host_structure": "monoclinic", "guest": "Pd", "defect": "interstitial Pd", "charge": 2, "unpaired_electrons": 0, "choice_of_charge": "A rough first look in r²SCAN tried the charges +2, +1 and 0. This one was taken as the lowest of those over part of the gap. It needn't be the stable one at a given Fermi level.", "definition": "The highest point of the lowest path that was found on which the guest can travel without end in at least one direction, counted from the defect's lowest form (a form is a relaxed local minimum), at a fixed charge and spin. As for diffusion in equilibrium, the path needn't pass through that form, though a guest that starts there has to get out of it first. The guest may take a host atom's site while that atom stays beside it (within 3.3 Å for the lowest form, unless the path has a lower one, and about 4.7 Å on the way, or 0.3 Å more in the larger cell). It leaves out the energy to form the defect, and any trapping at others.", "method": "Plane-wave PAW DFT in our DFT code, on the host's r²SCAN lattice, with the supercell fixed and all atoms free. Forms were relaxed from many starts and joined by climbing-image elastic bands, in r²SCAN at 420 eV, in 96 sites with one mean-value k-point. The search then went on from its low forms and hops in 240 sites with the Γ point. In all it took 161 relaxations and 134 bands in r²SCAN. r²SCAN's barrier is from single points on the deciding structures, at 520 eV with one mean-value k-point. HSE06's adds to each of those the change from r²SCAN to HSE06 in the 96-site cell, where both relaxed the forms and the bands. HSE06 had no search of its own. The barrier has no spin polarisation. Single points at 420 eV, with the searches' k-points, then tested the lowest form and the highest saddle against r²SCAN's triplet and, if that lay under 2.5 eV above, against a start with opposite spins. Warnings about magnetism can come from those. A charged cell has a uniform background, and no correction, which would nearly cancel in a barrier. There is no zero-point, thermal, spin–orbit or added dispersion term.", "known_errors": "Against measured barriers of interstitials, r²SCAN missed 13 in covalent semiconductors, mostly silicon, by 0.11 eV on average (at worst 0.75 too low); 5 of H, Li and He in TiO₂, SnO₂ and In₂O₃ by 0.42 eV on average (at worst 1.15 too low); and 10 loosely measured ones, most in nitrides, by 0.43 eV on average (at worst 1.15 too low). HSE06 did about as well. None was of a halogen or in HfO₂, ZrO₂ or Al₂O₃, and a measured barrier can include trapping or be along a harder direction. The search can miss a lower form or path. A second one, with other random starts and twice the effort, moved 3 of 97 barriers by over 0.1 eV. VASP, on the same structures, came within 0.02 eV of 18 r²SCAN barriers of closed-shell defects in hosts with a gap, on average, and 0.11 at worst.", "migration_barrier_eV": {"r2SCAN": 3.51, "HSE06": 3.53}, "r2SCAN_barrier_is_for_travel": "within the (1 0 0) plane", "directions": {"about": "These are r²SCAN's as relaxed, and those by extent count from form A. Directions and planes are in the conventional cell, and stand for their equivalents, which together may span more dimensions than one path does. All but the lowest had a lighter search, and so are upper bounds.", "r2SCAN_barriers_by_extent_of_travel_eV": {"within the (1 0 0) plane": 3.53, "in all three dimensions": 3.91}}, "path": {"about": "Structures and energies here are r²SCAN's as relaxed, before the final single points, and energies count from form A. A letter stands for all of a form's copies by symmetry, and a hop may be taken either way. Up to five of the lowest forms are listed, with those on the path. Other atoms than those named may lie well off their sites.", "forms": {"A": {"r2SCAN_energy_eV": 0.0, "is": "Pd between the sites. Nearest to the guest are 4 O at 1.99 to 2.00 Å."}, "B": {"r2SCAN_energy_eV": 1.39, "is": "Pd between the sites. Nearest to the guest are 4 O at 1.97 to 2.12 Å."}, "C": {"r2SCAN_energy_eV": 1.53, "is": "Pd between the sites. Nearest to the guest are 5 O at 1.93 to 2.32 Å."}, "D": {"r2SCAN_energy_eV": 1.97, "is": "Pd between the sites. Nearest to the guest are 4 O at 1.93 to 2.14 Å."}, "E": {"r2SCAN_energy_eV": 2.31, "is": "Pd between the sites. Nearest to the guest are 4 O at 2.00 to 2.05 Å and 1 O at 2.36 Å."}, "F": {"r2SCAN_energy_eV": 2.33, "is": "Pd between the sites, with a displaced Zr atom 2.6 Å from it. Nearest to the guest are 4 O at 1.95 to 2.07 Å."}}, "hops": [{"hop": 1, "between": ["A", "B"], "largest_moves": "Pd by 1.2 Å", "r2SCAN_energies_along_it_eV": [0.0, 0.78, 1.61, 1.52, 1.39]}, {"hop": 2, "between": ["B", "D"], "largest_moves": "Pd by 1.5 Å and Zr by 1.4 Å", "r2SCAN_energies_along_it_eV": [1.39, 2.18, 2.52, 2.8, 2.34, 1.97]}, {"hop": 3, "between": ["F", "D"], "largest_moves": "Pd by 2.0 Å", "r2SCAN_energies_along_it_eV": [2.33, 2.65, 3.36, 3.16, 2.58, 2.15, 1.97]}, {"hop": 4, "between": ["C", "F"], "largest_moves": "Zr by 1.8 Å and Pd by 1.5 Å", "r2SCAN_energies_along_it_eV": [1.53, 2.03, 3.08, 3.53, 3.3, 3.25, 2.65, 2.33], "is_the_highest": true}, {"hop": 5, "between": ["C", "B"], "largest_moves": "O by 0.5 Å, O by 0.4 Å and O by 0.4 Å", "r2SCAN_energies_along_it_eV": [1.53, 1.6, 1.61, 1.5, 1.39]}], "a_sequence_of_hops_that_repeats": [1, 2, 3, 4, 5, 1], "at_the_highest_saddle": "Nearest to the guest are 3 O at 1.96 to 2.02 Å and 1 O at 2.37 Å."}, "r2SCAN_as_relaxed_by_sites_in_the_supercell_eV": {"96": 3.5, "240": 3.53, "96, for the larger cell's form and saddle": 3.51}, "structures": {"about": "The cells are the host's r²SCAN ones. The atoms are those within 4.5 Å of the guest, in Å from it, as r²SCAN relaxed them. The saddle needn't lie beside the lowest form.", "space_group": "P2_1/c (14)", "conventional_cell_ang": [[5.154, 0.0, 0.0], [0.0, 5.226, 0.0], [-0.872, 0.0, 5.259]], "supercell_ang": [[-3.41, 10.451, -10.518], [3.41, 10.451, 10.518], [14.59, 0.0, 5.259]], "lowest_form": ["Pd 0.00 0.00 0.00", "O -0.05 -0.89 1.78", "O -0.52 1.72 0.86", "O 0.05 0.90 -1.78", "O 0.52 -1.72 -0.86", "Zr 1.96 -0.20 -1.69", "Zr -1.96 0.20 1.69", "O -2.42 -1.28 0.17", "O 2.43 1.29 -0.17", "Zr 1.31 -2.47 1.10", "Zr -1.30 2.48 -1.10", "O -2.85 1.28 -0.06", "O 2.85 -1.27 0.06", "Zr -1.29 -2.87 -1.10", "Zr 1.29 2.87 1.10", "O -1.88 -1.33 -2.47", "O 1.88 1.33 2.47", "O -0.47 -3.47 0.81", "O 0.47 3.47 -0.80", "O 0.99 -0.86 -3.46", "O -0.99 0.86 3.46", "O -2.33 1.35 -2.70", "O 2.33 -1.35 2.70", "Zr -3.50 -0.22 -1.50", "Zr 3.50 0.23 1.50", "Zr -0.80 0.19 -3.74", "Zr 0.80 -0.19 3.74", "O -2.84 -1.33 2.80", "O 2.84 1.33 -2.80", "O 3.37 -1.39 -2.59", "O -3.37 1.39 2.59"], "highest_saddle": ["Pd 0.00 0.00 0.00", "O -1.50 0.51 1.16", "O -0.72 0.94 -1.60", "O 1.78 0.33 -0.91", "O 0.98 0.83 1.99", "O 0.64 -1.80 1.54", "Zr -0.39 2.36 0.78", "O 1.15 -2.09 -1.05", "Zr 0.54 -0.56 -2.55", "Zr 2.45 -0.99 0.67", "O -1.67 -2.31 -0.06", "Zr -0.42 -0.44 3.01", "Zr -3.00 -0.92 0.71", "O -1.22 -1.62 -2.73", "O 1.04 3.23 -0.79", "Zr 0.04 -3.49 0.24", "O -1.74 3.15 -0.32", "O -2.11 -1.58 2.56", "O -3.55 0.61 -0.72", "Zr -2.51 2.16 -2.01", "Zr 2.65 2.14 -1.89", "O 0.85 3.43 1.87", "O 2.06 0.68 -3.44", "O 4.01 0.24 1.03", "O -1.66 0.96 3.75", "O 3.51 -2.45 -0.05", "O 3.05 -1.58 2.60", "O -0.32 0.24 -4.30", "Zr -2.45 -3.05 -1.93", "O -1.78 3.28 2.28", "O 3.46 2.82 -0.03", "Zr 1.90 2.19 3.40", "O 1.61 -2.03 -3.66"]}, "warnings_in_any_run_including_those_set_aside": {"cutoff_below_recommended": "The cutoff of 420 eV is below the recommended 500 eV.", "changed_orbitals": "An atom's p, d or f electrons moved to other orbitals or atoms between two SCF runs.", "neb_electronic_states": "The barrier may be based on energies from two different electronic states.", "neb_end_point": "The last end point is at least 1.598 eV higher than another geometry on the same side of the energy maximum, so the barrier from this end point is underestimated.", "lost_moment": "An atom or the cell lost its initial magnetic moment."}, "run_times": ["a first look at one charge, with several r²SCAN relaxations side by side, in our DFT code (97 atoms): 446 s on 16 vCPUs (AMD EPYC).", "a stretch of the search, which is many r²SCAN relaxations and elastic bands, in our DFT code, 4 runs (97 to 241 atoms): 1,459 to 6,571 s each on 16 vCPUs (AMD EPYC).", "r²SCAN single point, in our DFT code, 2 runs (97 atoms): 22 to 41 s each on 16 vCPUs (AMD EPYC, Intel Xeon).", "r²SCAN single point, at the higher cutoff and on the finer mesh, in our DFT code, 3 runs (241 atoms): 84 to 104 s each on 16 vCPUs (AMD EPYC).", "relaxations in r²SCAN and then in HSE06, in our DFT code (97 atoms): 104 s on 16 vCPUs (AMD EPYC).", "elastic bands in r²SCAN and then in HSE06, with their ends' relaxations, in our DFT code, 2 runs (97 atoms): 579 to 599 s each on 16 vCPUs (AMD EPYC).", "HSE06 single point, in our DFT code (97 atoms): 78 s on 16 vCPUs (AMD EPYC).", "r²SCAN single points that test a closed shell against spin-polarised states, in our DFT code (241 atoms): 303 s on 16 vCPUs (AMD EPYC).", "r²SCAN and HSE06 single points that test a closed shell against spin-polarised states, in our DFT code, 2 runs (97 atoms): 453 to 508 s each on 16 vCPUs (AMD EPYC)."]}